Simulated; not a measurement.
{"formula": "RbNiBr3", "space_group": "P6_3/mmc", "property": "band gap and magnetic moments under pressure", "method": {"name": "r²SCAN+U+rVV10 (U = 2.4 eV on Ni), from cells of slightly less and more volume with the shape and atoms relaxed, at 0 K", "program": "dft", "known_error": "In our tests of r²SCAN on nine mostly stiff crystals without moments, the gap's dE/d ln V was on average 1.0 eV from the measured one and its dE/dP 7 meV per GPa, though a soft crystal's error per GPa can be many times that, and those tests say nothing of a magnet's slopes."}, "notes": ["The remaining notes are on the crystal's structure and ground state.", "In our tests on five chlorides and bromides, the gap in r²SCAN with a U was up to 1.5 eV too narrow.", "r²SCAN+U+rVV10 can choose the wrong magnetic order, or give one to a crystal that really has none."], "caution": "Some of these results are doubtful; see the notes after them.", "values": {"gap_slope_with_pressure_meV_per_GPa": -34.8, "gap_slope_with_log_volume_eV": 0.74, "least_direct_gap_slope_with_log_volume_eV": 0.9, "log_moment_slope_with_log_volume": 0.06, "hydrostatic_bulk_modulus_GPa": 21.2}, "structure": {"cell": {"a": 7.283, "c": 6.185}, "sites": [["Rb", "2c", "1/3", "2/3", 0.25], ["Ni", "2a", 0, 0, 0], ["Br", "6h", 0.8385, 0.677, 0.25]], "relaxed_in": "r²SCAN+U+rVV10 (U = 2.4 eV on Ni)", "starting_structure": "a measured one from the Crystallography Open Database"}, "ground_state": {"method": "r²SCAN+U+rVV10", "program": "dft", "energy_above_hull_meV_per_atom": 0, "band_gap_eV": 2.7, "magnetic_order": "antiferromagnetic"}, "notes_on_the_results": {"notes": ["With 2% less and more volume (steps of 0.02 in ln V), and the shape and atoms relaxed, in the same magnetic order, the pressure changes by +0.45 and −0.40 GPa, which is a bulk modulus of 21.2 GPa. Each 1% of volume changes a by 0.36% and c by 0.29%.", "The r²SCAN+U+rVV10 gap changes by −16 meV when squeezed and by +14 meV when stretched, so dE/d ln V is 0.74 eV and dE/dP is −34.8 meV per GPa.", "The least direct gap changes by −19 meV when squeezed and by +17 meV when stretched, so its dE/d ln V is 0.90 eV and its dE/dP is −42.4 meV per GPa.", "The integral of the spin density's size, which is 0.39 μB per atom, changes by −0.12% when squeezed and by +0.11% when stretched, so d ln m/d ln V is 0.06.", "A slope of under 1 eV in the volume is within the method's error, so even its sign is unsure."]}, "run_times": {"this_property": ["r²SCAN+U+rVV10 relaxation in a fixed cell, 6 runs (20 atoms, 90 k-points, spin-polarised): from 22 s (1 step) to 43 s (3 steps) on 16 vCPUs (AMD EPYC), summing to 2.9 min.", "r²SCAN+U+rVV10 single point with band energies, 3 runs (20 atoms, 90 k-points, bands at 33 k-points, spin-polarised): 24 to 28 s each on 16 vCPUs (AMD EPYC), summing to 77 s.", "Together these used 67 vCPU-minutes."]}}